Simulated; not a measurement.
{"material": "amorphous Hf₆₉Zr₂₀Al₁₁ oxide", "family": "amorphous high-κ oxides", "design": {"base": "Hf", "second": "Al", "second_percent": 11, "third": "Zr", "third_percent": 20, "fourth": null, "fourth_percent": 0, "nitrogen": 0}, "nominal_atomic_percent": {"Al": 3.74, "Hf": 23.43, "O": 66.04, "Zr": 6.79}, "method": "One cell of this glass, which learned potentials quenched from the melt and DFT then relaxed. One cell's values scatter about the glass's. Springs kept the hot anions from pairing. So fast a quench leaves more disorder than a real glass has, and the composition may really crystallise or unmix. VASP then calculated the cells in r²SCAN+rVV10 at one k-point, without spin. A cell counts as relaxed if no force is over 0.15 eV/Å. A learned potential proposes how the ions follow a strain or a field, and directions in which it slides are pinned. That can leave one cell's modulus a fifth too high. The moduli are Voigt's averages, an upper bound. Neighbours are counted within 1.32 times the cation's usual distance to its three nearest anions, and their means are over the cations. The mean bond length averages each kind of bond's median. The formation energy is from the elements' crystals and molecules, whose runs had their own cutoff and k-meshes, with no correction. The electrons' responses are plain r²SCAN's. The spectrum is of independent electrons on a finer mesh, with the empty bands raised by HSE06's shift. Tauc's line is fitted where α is 30,000 to 200,000 per cm, and no gap is given where it ends well below the cells' lowest transitions. The index is at 633 nm, from ε∞ in a finite field, with that spectrum's dispersion.", "check_against_measurements": {"summary": "Against measurements on dense films and bulk glasses of oxides and oxynitrides, this method's mean error, and its root-mean-square error in a change, were: density 1% low and 5% (45 cases); Young's modulus 18% low and 21% (29 cases); index 1% high and 3% (34 cases); dielectric constant κ 3% low and 37% (76 cases); Tauc gap 13% low and 23% (31 cases, and 1 with no value). Over amorphous materials of all sorts, they were 1% high and 2% for 50 bond lengths, and 1% high and 13% for 53 coordination numbers. No formation energy or thermal conductivity was compared.", "properties": {"density": {"bar": "met", "least_change_taken_as_resolved": "12%"}, "Young's modulus": {"bar": "missed, with an error in a change of 21% (23% among films), against a bar of 11% and 64% for predicting no change", "least_change_taken_as_resolved": "26%"}, "refractive index": {"bar": "missed, with an error in a change of 4.1% among films, against a bar of 3.5% and 19% for predicting no change", "least_change_taken_as_resolved": "7%"}, "dielectric constant κ": {"bar": "missed, with an error in a change of 37% (45% among films), against a bar of 15% and 90% for predicting no change", "least_change_taken_as_resolved": "57%"}, "Tauc gap": {"bar": "missed, with an error in a change of 23%, against a bar of 9% and 39% for predicting no change", "least_change_taken_as_resolved": "26%"}, "mean bond length": {"bar": "missed, with an error in a change of 2.7% among films, against a bar of 2% and 22% for predicting no change", "least_change_taken_as_resolved": "4%"}, "mean coordination number": {"bar": "missed, with an error in a change of 13% (15% among films), against a bar of 10% and 69% for predicting no change", "least_change_taken_as_resolved": "17%"}}}, "atoms_in_the_cell": {"Al": 4, "Hf": 23, "O": 66, "Zr": 7}, "density_g_per_cm3": 8.019, "youngs_modulus_gpa": 147.192, "mean_coordination": 6.147, "mean_bond_length_angstrom": 2.075, "formation_energy_ev_per_atom": -3.662, "static_dielectric_constant": 18.298, "refractive_index": 2.07, "tauc_gap_ev": 5.49, "bulk_modulus_gpa": 109.275, "shear_modulus_gpa": 57.7, "electronic_dielectric_constant": 4.161, "hse06_gap_between_levels_at_gamma_ev": 5.297, "failures": [], "structure_from_the_learned_potential": {"cubic_cell_side_angstrom": 10.699, "positions_angstrom": {"Al": [[5.707, 0.297, 9.129], [8.546, 10.13, 9.351], [1.829, 8.852, 1.447], [10.478, 7.913, 10.073]], "Hf": [[0.586, 9.908, 7.387], [0.104, 2.055, 9.277], [4.948, 6.006, 8.062], [3.62, 3.326, 9.523], [9.214, 5.243, 4.237], [9.239, 9.512, 4.835], [1.254, 6.704, 5.033], [4.383, 3.234, 2.188], [3.752, 8.687, 5.962], [4.2, 10.551, 3.294], [1.289, 3.923, 6.783], [3.613, 1.341, 6.827], [4.644, 8.282, 0.515], [9.974, 5.029, 10.071], [9.02, 8.435, 1.838], [6.97, 0.347, 1.398], [4.287, 5.529, 4.587], [6.548, 10.51, 6.242], [9.83, 2.691, 1.741], [1.536, 0.967, 4.129], [9.671, 2.13, 5.423], [1.885, 6.903, 8.301], [6.533, 3.493, 5.795]], "O": [[7.714, 5.081, 10.433], [0.515, 4.025, 8.797], [0.318, 4.291, 1.021], [10.617, 2.232, 7.196], [8.189, 3.244, 4.699], [2.069, 2.284, 5.46], [9.304, 6.867, 0.43], [2.964, 7.524, 4.36], [0.376, 1.41, 0.763], [3.105, 5.359, 8.773], [0.754, 5.979, 7.024], [10.516, 4.102, 5.329], [5.589, 9.847, 10.461], [7.484, 8.626, 5.537], [5.181, 7.272, 5.415], [9.628, 8.911, 6.725], [7.67, 9.59, 2.981], [3.721, 7.604, 7.696], [2.983, 3.12, 7.573], [8.911, 8.416, 9.162], [7.46, 3.097, 7.623], [5.002, 8.956, 2.384], [10.024, 0.218, 8.825], [3.148, 4.233, 0.622], [0.127, 0.13, 5.393], [4.794, 10.133, 7.268], [2.907, 1.723, 2.724], [5.47, 1.147, 2.58], [5.624, 1.624, 5.929], [1.674, 8.389, 6.383], [2.182, 0.27, 7.616], [2.156, 10.121, 2.648], [2.778, 7.363, 1.292], [2.961, 9.715, 0.297], [5.589, 6.229, 3.027], [0.601, 5.934, 3.25], [4.116, 1.97, 0.455], [5.278, 6.899, 9.94], [7.778, 5.545, 5.657], [0.852, 6.415, 10.073], [9.218, 3.003, 10.235], [8.212, 1.66, 1.942], [9.09, 6.004, 8.501], [6.85, 1.33, 10.231], [8.732, 4.439, 2.39], [8.16, 6.908, 3.153], [3.189, 4.763, 2.993], [10.275, 8.956, 3.281], [6.026, 3.873, 1.288], [4.713, 1.65, 8.615], [5.139, 4.838, 6.416], [8.401, 9.912, 0.435], [5.282, 3.749, 4.089], [5.421, 4.273, 9.161], [0.206, 8.79, 0.839], [6.751, 7.036, 7.867], [7.199, 10.456, 8.213], [10.574, 2.026, 3.541], [3.125, 10.64, 5.075], [5.363, 9.707, 4.73], [6.851, 7.545, 1.024], [8.279, 0.579, 5.417], [9.872, 6.983, 5.172], [0.922, 8.612, 8.898], [2.508, 5.17, 5.55], [2.04, 1.928, 9.691]], "Zr": [[1.891, 5.495, 1.632], [7.089, 3.218, 9.533], [8.578, 7.043, 6.831], [7.085, 5.477, 1.775], [2.425, 0.957, 0.728], [6.363, 7.976, 3.803], [7.474, 7.035, 9.79]]}}, "structure_relaxed_by_dft": {"cubic_cell_side_angstrom": 10.695, "positions_angstrom": {"Al": [[5.667, 0.252, 9.073], [8.535, 10.134, 9.352], [1.845, 8.844, 1.454], [10.47, 7.917, 10.069]], "Hf": [[0.583, 9.929, 7.393], [0.094, 2.064, 9.292], [4.939, 5.994, 8.066], [3.601, 3.322, 9.506], [9.217, 5.242, 4.233], [9.255, 9.498, 4.844], [1.247, 6.723, 5.033], [4.378, 3.225, 2.185], [3.746, 8.699, 5.976], [4.212, 10.569, 3.302], [1.291, 3.943, 6.791], [3.614, 1.354, 6.806], [4.653, 8.254, 0.534], [9.957, 5.033, 10.071], [9.042, 8.43, 1.854], [6.937, 0.317, 1.376], [4.282, 5.536, 4.581], [6.565, 10.52, 6.229], [9.811, 2.678, 1.75], [1.538, 0.957, 4.12], [9.689, 2.134, 5.43], [1.885, 6.916, 8.3], [6.53, 3.5, 5.783]], "O": [[7.698, 5.089, 10.428], [0.508, 4.022, 8.802], [0.298, 4.286, 1.028], [10.636, 2.219, 7.204], [8.199, 3.245, 4.711], [2.064, 2.287, 5.445], [9.287, 6.882, 0.422], [2.96, 7.54, 4.357], [0.373, 1.42, 0.758], [3.078, 5.344, 8.754], [0.75, 5.99, 7.021], [10.527, 4.101, 5.322], [5.587, 9.812, 10.43], [7.488, 8.634, 5.551], [5.171, 7.283, 5.409], [9.645, 8.901, 6.731], [7.696, 9.573, 2.993], [3.723, 7.598, 7.694], [2.974, 3.116, 7.559], [8.902, 8.419, 9.149], [7.433, 3.089, 7.626], [5.045, 9.002, 2.375], [10.017, 0.226, 8.83], [3.116, 4.199, 0.626], [0.131, 0.131, 5.398], [4.822, 10.134, 7.295], [2.922, 1.714, 2.73], [5.481, 1.169, 2.577], [5.61, 1.631, 5.913], [1.677, 8.395, 6.389], [2.219, 0.241, 7.607], [2.179, 10.108, 2.659], [2.8, 7.353, 1.294], [2.975, 9.701, 0.301], [5.575, 6.249, 3.02], [0.592, 5.932, 3.249], [4.116, 1.96, 0.449], [5.267, 6.88, 9.937], [7.77, 5.55, 5.649], [0.846, 6.415, 10.074], [9.194, 3.007, 10.238], [8.195, 1.635, 1.903], [9.095, 6.012, 8.504], [6.836, 1.296, 10.217], [8.716, 4.422, 2.398], [8.165, 6.898, 3.141], [3.185, 4.764, 2.989], [10.313, 8.943, 3.299], [6.011, 3.871, 1.259], [4.705, 1.655, 8.606], [5.137, 4.841, 6.403], [8.397, 9.885, 0.437], [5.295, 3.765, 4.069], [5.401, 4.266, 9.155], [0.221, 8.786, 0.842], [6.742, 7.004, 7.868], [7.208, 10.457, 8.196], [10.569, 2.015, 3.538], [3.132, 10.645, 5.084], [5.367, 9.716, 4.739], [6.822, 7.54, 1.028], [8.289, 0.583, 5.422], [9.862, 6.99, 5.172], [0.909, 8.616, 8.897], [2.506, 5.189, 5.549], [2.039, 1.911, 9.677]], "Zr": [[1.875, 5.481, 1.625], [7.062, 3.199, 9.546], [8.573, 7.051, 6.84], [7.07, 5.468, 1.775], [2.428, 0.948, 0.713], [6.366, 7.986, 3.812], [7.459, 7.044, 9.792]]}}, "run_times": ["melt and quench on the learned potential PET-MAD-S 1.6 (with VASP's single points, to correct its pressure), 6 runs (98 to 103 atoms): 6,088 to 7,564 s each on 4 vCPUs (AMD EPYC).", "r²SCAN+rVV10 relaxation in VASP, 6 runs (98 to 103 atoms): 342 to 672 s each on 16 vCPUs (AMD EPYC, Intel Xeon).", "r²SCAN response to a field in VASP, 4 runs (100 to 103 atoms): 1,540 to 9,271 s each on 16 vCPUs (AMD EPYC).", "r²SCAN+rVV10 force constants in VASP, 4 runs (100 to 103 atoms): 539 to 664 s each on 16 vCPUs (AMD EPYC).", "r²SCAN+rVV10 elastic constants in VASP, 6 runs (98 to 103 atoms): 966 to 1,220 s each on 16 vCPUs (AMD EPYC, Intel Xeon).", "HSE06 levels in VASP, 4 runs (100 to 103 atoms): 178 to 291 s each on 16 vCPUs (AMD EPYC).", "r²SCAN optical spectrum in VASP, 4 runs (100 to 103 atoms): 516 to 1,217 s each on 16 vCPUs (AMD EPYC)."]}